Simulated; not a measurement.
{"film": "amorphous In–Zn oxide (In:Zn = 1:3)", "defect": "an added H₂ molecule", "series": "H₂ molecules in amorphous In–Zn oxide (In:Zn = 1:3), from site to site", "method": "Plane-wave PAW DFT in our DFT code, at the one k-point (¼, ¼, ¼) and at the film's own fixed lattice. r²SCAN found the structures, with the middle of a smooth cutoff at 330 eV in the searches and then at 540 eV. HSE06, DD-PBE0 and HISS are single points at those structures, at 510 eV. DD-PBE0 has 1/ε∞ = 0.252 of exact exchange, by the film's calculated ε∞, and HISS is a double range-separated hybrid. An even number of electrons was relaxed without spin, and then tested for a lower magnetic state in r²SCAN, but in the hybrids only at saddles with a narrow gap. \"HSE06, relaxed\" is no single point, but has each structure converged again in HSE06. At each charge DFT relaxed starting structures about the site, and for a full shell that stayed there a learned potential proposed more. The lowest form at the site was taken, which needn't be the lowest in the cell. Where hops were searched, it then settled, step by step, into any lower minimum that it reaches with its electrons kept, either over less than 0.2 eV or, if that minimum is no hop away, by a way no higher than its lowest hop. Values are for the settled form unless they say otherwise. Only intact H₂ was searched, and a split pair may lie lower. Its turning is treated as a harmonic vibration, which is crude in a wide void. A formation energy has the Fermi level at the conduction edge, counts O from ½O₂ and H from ½H₂ at rest, and has Kumagai and Oba's correction for a charge's images. A level (q/q′) is the Fermi level at which those charges tie. Levels are counted from the same method's conduction edge in the perfect cell, with its atoms at rest, so a negative one is in the gap and a positive one in the band. That edge is at Γ, from a 2×2×2 mesh. Electrons that spread over more than a quarter of the atoms are the band's, and give no value. Atoms' shares and charges, lengths and harmonic wavenumbers are r²SCAN's. A free energy adds the ideal gas and three modes for each atom that comes or goes, and no other change in the film's vibrations or edges. To see whether the glass itself had relaxed, each full shell's form was undone, with any missing O put back in the best of up to 25 holes. A form one hop away wasn't, and may include such a gain. It's the end of one of the lowest few hops, and others may end lower. In, Ga and Zn count as bonded to O within 2.65, 2.35 and 2.5 Å, and to H within 2.45, 2.2 and 2.25. A bond to O is broken or made if it passes that by 0.15 Å on both sides. Coordinates are in Å from the O, the vacant site, the H or the middle of two H.", "film's_making": "The film is modelled by 7 cubic, periodic and stoichiometric cells of 153 atoms, with no surface and no hydrogen of their own. A learned potential cooled each from a melt, at 30 K/ps from 1,900 to 700 K, at no pressure. Most compositions were cooled more slowly, but those like this one then tend to crystallise. 3 more of this film's cells were dropped for beginning to crystallise. r²SCAN relaxed the cells to zero pressure, though a cube keeps a shear stress of about 1 GPa, and aged them: it put a vacancy (neutral, and +2) or a proton at each O, or a hydride beside each metal atom, relaxed, undid that and relaxed again, and kept any form that was over 0.04 eV lower with no O–O or metal–metal bond. A wider search can still find lower ones. A sputtered or ALD film isn't made so, and its structure may differ.", "known_errors": "At 34 sites r²SCAN's search was repeated with twice the effort and another seed. Of their 60 forms, 49 kept their energy within 0.05 eV. Seven came out lower, by up to 0.4 eV (about 30% of r²SCAN's gap), and four higher, by up to 0.75. Forms in five compositions were relaxed again in cells eight times as large, in r²SCAN at the lower cutoff and with no new search. Some bare vacancies then gave their electrons to the band, and fell by 0.4 to 1.5 eV (30% of r²SCAN's gap or more), so the small cell can hold forms that a film wouldn't. They were all three neutral ones whose filled level lay within 0.3 eV of the conduction edge, three of 13 from there to 0.7, and seven of nine at +1 within 0.6, but none of 13 deeper forms. With electrons kept at the defect, 39 levels moved by 0.05 eV (root mean square; 4% of that gap), and 81 formation energies by 0.06, but 20 others, in which more than five atoms move over 0.5 Å, by 0.18 (15%). At the same structures, 16 r²SCAN levels differed in VASP by 0.04 eV, and 40 formation energies by 0.07 (root mean squares; 3 and 5% of the gap). From each method's conduction edge, 29 levels lay on average 0.57 eV higher in r²SCAN than in the RPA with G₀W₀'s edge, and 0.40 higher in HSE06 (19 and 14% of G₀W₀'s gap). DD-PBE0's and HISS's differed from the RPA's by 2 and 5% of it (root mean squares), though their gaps are 17% wider.", "lab_check": "We found no measured energy of H₂ in such a film, so that is unchecked. In crystalline ZnO, r²SCAN's harmonic H–H stretch was 1.4% under the one that measured lines imply.", "cell": {"atoms": "In18 Zn54 O81", "side_Å": 12.36, "film's_density_g/cm³": 6.03}, "site": "cell 4, site 146, an O that was chosen beside its cell's widest void", "cell's_gap_eV": {"r²SCAN": 1.01, "HSE06": 2.14, "DD-PBE0": 2.85, "HISS": 3.04, "HSE06, relaxed": 2.18}, "charges": [{"charge": "0", "starting_structures": "33, of which 4 went to another place or bonding", "hydrogen_is": "H₂", "hydrogen": [{"nearest_O_Å": 1.972, "other_H_Å": 0.752, "Bader_charge_e": 0.04}, {"nearest_O_Å": 2.413, "other_H_Å": 0.752, "Bader_charge_e": -0.07}], "from_the_chosen_site_Å": 2.53, "film's_change": {"furthest_move": "O by 0.13 Å"}, "atoms_within_3.5_Å_xyz": "H 0.22 -0.24 -0.19; H -0.22 0.24 0.19; O 0.88 -1.39 -1.65; In 0.71 -0.92 2.15; Zn 1.09 0.48 -2.27; O -1.34 -0.39 2.24; O -0.71 1.29 -2.20; Zn -1.02 -2.03 -1.63; O 1.05 1.20 2.33; In -0.99 1.89 2.05; Zn -2.35 -1.57 0.97; Zn -0.02 2.74 -1.23; O 2.37 -1.51 1.06; O -2.68 -1.04 -1.03; O -2.50 1.74 0.58; O 0.17 3.05 0.63; In -2.66 1.09 -1.48; O 2.10 2.01 -1.51; Zn 2.19 -2.54 -0.62; Zn 1.99 2.52 1.20; O -1.43 -3.19 -0.02", "H's_wavenumbers_cm⁻¹": [4184, 755, 589, 456, 402, 181], "formation_energy_eV": {"r²SCAN": 0.38, "HSE06": 0.5, "DD-PBE0": 0.49, "HISS": 0.44, "HSE06, relaxed": 0.5}, "to_add_for_a_free_energy_eV": {"for its H, against 0.05 bar of H₂": {"100 °C": 0.6, "250 °C": 0.81, "400 °C": 1.02}}}], "note_on_the_runs": "A run of rough relaxations has up to four, with the time of all and the steps of the longest.", "run_times": ["rough r²SCAN relaxations of a search, in our DFT code, 10 runs (153 to 155 atoms): 52 to 377 s each on 8 vCPUs (AMD EPYC).", "relaxations with a learned potential, and not DFT (155 atoms): 6 s on one shared H100.", "r²SCAN relaxation and single point, in our DFT code (155 atoms): 115 s on 8 vCPUs (AMD EPYC).", "single points in HSE06, DD-PBE0, HISS, with the search for lower states, in our DFT code, 2 runs (153 to 155 atoms): 34 to 40 s each on one H200.", "HSE06 relaxation and single point, in our DFT code, 2 runs (153 to 155 atoms): 20 to 24 s each on one H200.", "r²SCAN force constants by finite differences, in our DFT code (155 atoms): 283 s on 8 vCPUs (AMD EPYC).", "the molecule H₂ in each method, in our DFT code (2 atoms): 55 s on one H200.", "rough r²SCAN relaxations of a search, in our DFT code (153 atoms): 7 s on one H200.", "r²SCAN relaxation and single point, in our DFT code (153 atoms): 16 s on one H200.", "single points in r²SCAN, HSE06, DD-PBE0, HISS, with the search for lower states, in our DFT code (153 atoms): 109 s on one H200.", "single points in HSE06, with the search for lower states, in our DFT code (153 atoms): 31 s on one H200."]}